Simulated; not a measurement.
{"material": "Imma BaAg₂(011) on P4/mmm TiAl(101)", "family": "joints between two conductors", "design": {"substrate": "TiAl", "film": "BaAg2", "fit": 1}, "method": "One abrupt interface between two stoichiometric slabs in vacuum, at 0 K, with the film strained to the substrate. Each crystal was relaxed beforehand in r²SCAN+rVV10 in VASP. The learned potential PET-MAD ranked its faces and endings, and with D3 chose the arrangement, and but for a ferromagnet set the film's thinning and inner displacements and each slab's far face, which DFT holds as they are. r²SCAN+rVV10 in our DFT code (PAW, 480 eV, dipole correction) relaxed up to 6 Å on each side of the interface, and the same atoms of each slab alone, for up to three pairs of endings. The values are those of the pair with the highest work of separation less what its two cuts cost in the potential.", "check_against_measurements": {"summary": "The works were compared with published values for 30 pairs. The 6 pairs of solid elements, whose values rest on estimated surface energies, were 0.27 J/m² off (root mean square), but the 24 of a metal on a carbide, nitride or boride, mostly measured as liquid drops and then raised by 28% (the median by which the solid metals' calculated surface energies exceed their liquids' measured surface tensions), were 1.3 J/m² too high on average, and their differences hardly beat predicting none (1.15 against 1.26 J/m²). The work functions of 41 faces, nearly all of elements, were 0.31 eV off, and 0.11 eV too low on average. Works between other compounds, and the distance, are unchecked. About a fifth of the library was added after this comparison: most of its magnets, ordered alloys and semimetals, every crystal of over 24 atoms, and those with Pr, Nd or a noble gas.", "properties": {"work of separation": {"bar": "missed, with an error in a change of 1.18 J/m², against a bar of 0.45 and 1.44 for predicting no change", "least_change_taken_as_resolved": "1.45 J/m²"}, "contact potential": {"bar": "missed, with an error in a change of 0.41 eV, against a bar of 0.30 and 0.82 for predicting no change", "least_change_taken_as_resolved": "0.45 eV"}}}, "warnings": ["Nothing tests whether the two crystals would react, or whether this interface could be grown. Other faces, endings or oxygen contents can give very different values."], "caution": "Some of these results are doubtful; see the notes after them.", "substrate": {"formula": "TiAl", "space_group": "P4/mmm", "lattice_lengths_A": [2.806, 2.806, 4.061], "face": "(101)", "cells_in_the_ending": 1, "outer_planes_before_relaxing": "TiAl, TiAl at 2.3 Å", "bare_work_function_eV": 4.4}, "film": {"formula": "BaAg2", "space_group": "Imma", "lattice_lengths_A": [4.95, 7.989, 8.359], "face": "(011)", "cells_in_the_ending": 1, "outer_planes_before_relaxing": "BaAg, Ag at 1.1 Å, Ag at 2.3 Å", "bare_work_function_eV": 2.31}, "fit": "2 cells of BaAg₂(011) on 4 of TiAl(101), with [100] along [10-1], in 55.4 Å² and 64 atoms; the film is strained by −0.3% and −2.9% in the plane and +1.6% along its normal", "values": {"work_of_separation_J_per_m2": 1.73, "shortest_distance_across_A": 2.71, "contact_potential_eV": -2.09}, "standard_errors": {}, "definitions": {"work_of_separation_J_per_m2": "The energy to part the interface into two relaxed slabs, with the film still strained.", "shortest_distance_across_A": "The shortest distance between an atom of the substrate and one of the film.", "contact_potential_eV": "The film's work function less the substrate's, on the bare faces that join."}, "search": ["the learned potential PET-MAD, with D3's dispersion, relaxed 32 placings, and has a work of separation of 1.75 J/m² for this one", "TiAl ends, before relaxing and in one cell of its face, in TiAl, TiAl at 2.3 Å", "BaAg₂ ends, before relaxing and in one cell of its face, in BaAg, Ag at 1.1 Å, Ag at 2.3 Å"], "other_endings": [], "bonding": "shortest distance across 2.71 Å (Ag–Ti, the film's atom first); contacts within 1.17 times their covalent radii and 0.7 Å of both atoms' shortest: Ag–Ti 10.8 per nm² at 2.71–3.36 Å, Ag–Al 10.8 per nm² at 2.71–3.01 Å, Ba–Ti 3.6 per nm² at 3.39–3.41 Å", "structure": {"cell_A": [[0.0, 4.936, 0.0], [-11.225, 0.0, 0.0], [0.0, 0.0, 34.56]], "symbols": "Ti Al Ti Al Ti Al Ti Al Ti Al Ti Al Ti Al Ti Al Ti Al Ti Al Ti Al Ti Al Ti Al Ti Al Ti Al Ti Al Ti Al Ti Al Ti Al Ti Al Ba Ag Ag Ag Ag Ba Ba Ag Ag Ag Ag Ba Ba Ag Ag Ag Ag Ba Ba Ag Ag Ag Ag Ba", "substrate_atoms": 40, "positions_from_the_learned_potential_A": [[-8.42, 3.51, 6.7], [-7.02, 1.05, 6.58], [-8.42, 0.16, 8.98], [-7.01, 2.63, 8.95], [-8.42, 1.75, 11.27], [-7.02, 4.21, 11.27], [-8.42, 3.36, 13.57], [-7.01, 0.86, 13.56], [-8.43, 0.04, 15.81], [-7.02, 2.46, 15.86], [-5.61, 3.51, 6.7], [-4.21, 1.05, 6.58], [-5.61, 0.16, 8.98], [-4.21, 2.63, 8.95], [-5.61, 1.75, 11.27], [-4.21, 4.21, 11.27], [-5.6, 3.32, 13.56], [-4.21, 0.85, 13.56], [-5.61, 4.86, 15.81], [-4.21, 2.39, 15.93], [-2.81, 3.51, 6.7], [-1.4, 1.05, 6.58], [-2.81, 0.16, 8.98], [-1.4, 2.63, 8.95], [-2.81, 1.75, 11.27], [-1.4, 4.21, 11.27], [-2.81, 3.33, 13.56], [-1.41, 0.86, 13.55], [-2.81, 4.86, 15.8], [-1.42, 2.41, 15.86], [-0.0, 3.51, 6.7], [-9.82, 1.05, 6.58], [-0.0, 0.16, 8.98], [-9.82, 2.63, 8.95], [0.0, 1.75, 11.27], [-9.82, 4.21, 11.27], [-0.01, 3.34, 13.57], [-9.82, 0.88, 13.56], [-11.21, 0.02, 15.81], [-9.82, 2.49, 15.94], [-5.53, 3.68, 27.98], [-2.15, 3.68, 27.52], [-3.21, 1.22, 26.88], [-5.69, 1.22, 25.55], [-6.73, 3.68, 24.58], [-3.38, 3.68, 24.44], [-5.94, 1.2, 21.77], [-2.66, 1.23, 22.23], [-3.7, 3.69, 20.98], [-4.73, 3.81, 18.31], [-6.02, 1.33, 18.07], [-2.57, 1.27, 18.93], [-11.14, 1.21, 27.98], [-7.76, 1.21, 27.52], [-8.82, 3.68, 26.88], [-0.08, 3.69, 25.55], [-1.12, 1.22, 24.58], [-9.0, 1.21, 24.44], [-0.32, 3.7, 21.74], [-8.28, 3.68, 22.23], [-9.32, 1.22, 20.97], [-10.34, 1.11, 18.31], [-0.41, 3.58, 18.07], [-8.17, 3.62, 18.95]], "relaxed_positions_A": [[-8.42, 3.51, 6.7], [-7.02, 1.05, 6.58], [-8.42, 0.16, 8.98], [-7.01, 2.63, 8.95], [-8.42, 1.75, 11.27], [-7.02, 4.21, 11.27], [-8.42, 3.31, 13.58], [-7.01, 0.85, 13.57], [-8.42, 0.01, 15.81], [-7.02, 2.46, 15.88], [-5.61, 3.51, 6.7], [-4.21, 1.05, 6.58], [-5.61, 0.16, 8.98], [-4.21, 2.63, 8.95], [-5.61, 1.75, 11.27], [-4.21, 4.21, 11.27], [-5.6, 3.29, 13.57], [-4.21, 0.84, 13.57], [-5.61, 4.87, 15.82], [-4.2, 2.4, 15.95], [-2.81, 3.51, 6.7], [-1.4, 1.05, 6.58], [-2.81, 0.16, 8.98], [-1.4, 2.63, 8.95], [-2.81, 1.75, 11.27], [-1.4, 4.21, 11.27], [-2.81, 3.3, 13.58], [-1.41, 0.84, 13.56], [-2.8, 4.88, 15.8], [-1.42, 2.41, 15.88], [-0.0, 3.51, 6.7], [-9.82, 1.05, 6.58], [-0.0, 0.16, 8.98], [-9.82, 2.63, 8.95], [0.0, 1.75, 11.27], [-9.82, 4.21, 11.27], [-0.0, 3.29, 13.59], [-9.82, 0.86, 13.57], [-11.22, 0.02, 15.82], [-9.83, 2.48, 15.96], [-5.51, 3.68, 28.0], [-2.13, 3.68, 27.54], [-3.19, 1.22, 26.9], [-5.67, 1.22, 25.57], [-6.71, 3.68, 24.6], [-3.37, 3.68, 24.46], [-5.92, 1.19, 21.8], [-2.63, 1.22, 22.24], [-3.68, 3.68, 21.0], [-4.75, 3.78, 18.32], [-6.0, 1.32, 18.12], [-2.58, 1.25, 18.92], [-11.12, 1.21, 28.0], [-7.74, 1.21, 27.54], [-8.8, 3.68, 26.9], [-0.06, 3.69, 25.57], [-1.1, 1.22, 24.6], [-8.98, 1.21, 24.46], [-0.31, 3.71, 21.78], [-8.25, 3.68, 22.25], [-9.3, 1.21, 21.0], [-10.36, 1.11, 18.32], [-0.39, 3.57, 18.12], [-8.18, 3.63, 18.94]], "largest_force_eV_per_A": 0.013}, "notes_on_the_results": {"warnings": ["The interface has rearranged, moving an atom of Ag in BaAg₂ by 1.9 Å. The work includes that, and another search could end elsewhere."]}, "run_times": ["structure search with the learned potential PET-MAD and D3 (64 atoms): 89 s on 16 vCPUs (AMD EPYC).", "r²SCAN+rVV10 relaxation of a slab in our DFT code, 2 runs (40 to 64 atoms): 29 to 90 s each on 16 vCPUs (AMD EPYC).", "r²SCAN+rVV10 single point of a slab in our DFT code, 2 runs (40 to 64 atoms): 27 to 117 s each on 16 vCPUs (AMD EPYC).", "r²SCAN+rVV10 relaxation of a slab in our DFT code (24 atoms): 42 s on 16 vCPUs (AMD EPYC).", "r²SCAN+rVV10 single point of a slab in our DFT code (24 atoms): 133 s on 16 vCPUs (AMD EPYC)."]}